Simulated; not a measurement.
{"formula": "GaTeCl", "space_group": "Pnnm", "property": "band gap under pressure", "method": {"name": "r²SCAN+rVV10, from cells of slightly less and more volume with the shape and atoms relaxed, at 0 K", "program": "dft", "known_error": "In our tests of r²SCAN on nine mostly stiff crystals without moments, the gap's dE/d ln V was on average 1.0 eV from the measured one and its dE/dP 7 meV per GPa, though a soft crystal's error per GPa can be many times that."}, "notes": ["Its molecules, chains or layers are only weakly bound to one another, so the modulus, and any slope per GPa, is rough.", "The slopes leave out spin–orbit coupling, which can change them.", "The remaining notes are on the crystal's structure and ground state.", "The gap in r²SCAN+rVV10 is typically 20 to 30% too narrow, by our tests.", "With spin–orbit coupling a gap in r²SCAN+rVV10 is usually too narrow, so it needn't be nearer the real one than the gap without."], "caution": "Some of these results are doubtful; see the notes after them.", "values": {"gap_slope_with_pressure_meV_per_GPa": -40.3, "gap_slope_with_log_volume_eV": 0.81, "least_direct_gap_slope_with_log_volume_eV": null, "hydrostatic_bulk_modulus_GPa": 20.1}, "structure": {"cell": {"a": 5.847, "b": 14.401, "c": 4.086}, "sites": [["Ga", "4g", 0.0168, 0.1875, 0], ["Te", "4g", 0.2417, 0.3455, 0], ["Cl", "4g", 0.2622, 0.0727, 0]], "relaxed_in": "r²SCAN+rVV10", "starting_structure": "a measured one from the Crystallography Open Database"}, "ground_state": {"method": "r²SCAN+rVV10", "program": "dft", "energy_above_hull_meV_per_atom": 0, "band_gap_eV": 2.53, "band_gap_with_spin_orbit_eV": 2.37, "magnetic_order": "none"}, "notes_on_the_results": {"notes": ["With 2% less and more volume (steps of 0.02 in ln V), and the shape and atoms relaxed, the pressure changes by +0.44 and −0.36 GPa, which is a bulk modulus of 20.1 GPa. Each 1% of volume changes a by 0.25%, b by 0.60% and c by 0.15%.", "The r²SCAN+rVV10 gap changes by −17 meV when squeezed and by +16 meV when stretched, so dE/d ln V is 0.81 eV and dE/dP is −40.3 meV per GPa.", "The least direct gap changes by −16 meV when squeezed and by −12 meV when stretched. Those make no single slope. The squeezed side alone gives a dE/d ln V of 0.82 eV and the stretched side −0.61, and neither counts as a result.", "A slope of under 1 eV in the volume is within the method's error, so even its sign is unsure.", "The remaining notes are on the crystal's structure and ground state.", "Learned potentials relaxed some other structures of this formula and put them higher, and DFT didn't calculate them, so one may still be lower."]}, "run_times": {"this_property": ["r²SCAN+rVV10 relaxation in a fixed cell, 8 runs (12 atoms, 112 k-points): from 9 s (1 step) to 27 s (4 steps) on 16 vCPUs (AMD EPYC), summing to 2.2 min.", "r²SCAN+rVV10 single point with band energies, 3 runs (12 atoms, 24 k-points): from 8 s (bands at 38 k-points) to 12 s (bands at 59 k-points) on 16 vCPUs (AMD EPYC), summing to 30 s.", "Together these used 44 vCPU-minutes."]}}